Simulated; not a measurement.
{"formula": "BeSeO4·4H2O", "space_group": "Cmce", "property": "relaxed structure and formation energy", "method": {"name": "r²SCAN+rVV10", "program": "dft", "known_error": "On molecular and organic crystals with hydrogen in our tests, none with a Hubbard U, it put 14 formation energies 0.1 eV per atom below their measured enthalpies, and made volumes 5% too small, on average. Its competing phases and elements may have used any of our builds. Put on one zero, their energies agreed within 0.13 meV per atom in nine of ten, but about one magnetic run in fifty ended in another state."}, "notes": ["A learned potential took the relaxation's first steps, and DFT finished it. No distortion of lower symmetry was looked for, except any that an order of spins or orbitals brings, so the crystal may be unstable against one.", "The hull is built from a list of measured and predicted phases of these elements, in the same method. Most of those were relaxed by a learned potential and then loosely by DFT, which in a few left the potential's cell as it was.", "The formation energy leaves out zero-point energy, which matters with so much hydrogen.", "The cohesive energy is relative to free atoms, and not to free molecules.", "A label such as H1 counts that element's sites, in the structure's order.", "The formation energy is relative to hcp Be, H₂ molecules, trigonal Se and O₂ molecules.", "Our list of phases has no other structure of this formula, so none was compared.", "In a crystal of molecules, the gap in r²SCAN+rVV10 was typically 35 to 45% narrower than by G₀W₀ in our tests."], "structure": {"cell": {"a": 12.099, "b": 11.337, "c": 10.346}, "sites": [["Be", "8f", 0, 0.252, 0.2256], ["H", "16g", 0.0668, 0.073, 0.1499], ["H", "16g", 0.0669, 0.1245, 0.5735], ["H", "16g", 0.1411, 0.155, 0.8295], ["H", "16g", 0.1462, 0.2059, 0.3618], ["Se", "8d", 0.2456, 0, 0], ["O", "8f", 0, 0.1229, 0.1627], ["O", "8f", 0, 0.136, 0.628], ["O", "16g", 0.1162, 0.2345, 0.8017], ["O", "16g", 0.1677, 0.0173, 0.8708], ["O", "16g", 0.1763, 0.1178, 0.4839]], "relaxed_in": "r²SCAN+rVV10", "before_relaxation": {"source": "a calculated one from the Materials Project", "space_group": "Cmce", "cell": {"a": 12.018, "b": 11.531, "c": 10.903}, "sites": [["Be", "8f", 0, 0.2474, 0.2325], ["H", "16g", 0.068, 0.0698, 0.162], ["H", "16g", 0.068, 0.1346, 0.578], ["H", "16g", 0.1414, 0.1558, 0.8338], ["H", "16g", 0.146, 0.2053, 0.3648], ["Se", "8d", 0.2467, 0, 0], ["O", "8f", 0, 0.1145, 0.1873], ["O", "8f", 0, 0.1505, 0.6291], ["O", "16g", 0.1172, 0.2349, 0.8063], ["O", "16g", 0.1674, 0.0192, 0.8749], ["O", "16g", 0.173, 0.1175, 0.4831]]}}, "values": {"formation_energy_eV_per_atom": -1.22, "energy_above_hull_meV_per_atom": 0, "cohesive_energy_eV_per_atom": 3.89, "band_gap_eV": 4.93, "gap_is_direct": true, "least_direct_gap_eV": 4.93, "density_g_per_cm3": 2.1, "volume_Å3_per_atom": 9.85, "magnetic_order": "none", "dimensions_of_bonding": 0, "is_polar": false, "nearest_neighbours_Å": {"H–O": 0.99, "Be–O": 1.6, "Se–O": 1.65}, "neighbours": {"Be": "4 O (1 at 1.60 and 3 at 1.62 Å) [BeO₄ tetrahedron, angles 103 to 121°]", "H1, H2, H3 and H4": "1 O at 0.99 Å, facing 1 O at 1.61 to 1.65 Å (O–H···O 168 to 175°)", "Se": "4 O at 1.65 Å [SeO₄ tetrahedron]", "O1, O2 and O3": "2 H at 0.99 Å (109° apart) and 1 Be at 1.60 to 1.62 Å", "O4 and O5": "2 H at 1.61 to 1.65 Å (bonded to other atoms) and 1 Se at 1.65 Å"}, "lowest_mixture_of_other_formulas": [{"formula": "H2O", "space_group": "R-3", "share_of_atoms": 0.667, "formation_energy_eV_per_atom": -1.067, "structure_is_from": "the Materials Project"}, {"formula": "BeSeO4", "space_group": "I-4", "share_of_atoms": 0.333, "formation_energy_eV_per_atom": -1.465, "structure_is_by_analogy": true}], "energy_above_that_mixture_meV_per_atom": -20}, "measured": ["Measured on BeSeO4(H2O)4 (phase not stated): density 2.03 g/cm³.", "Measured on BeSeO4(H2O)4 (orthorhombic): formation enthalpy -2170 kJ/mol."], "notes_on_the_results": {"notes": ["The strongest bonds, judged by their lengths, form separate BeO₄H₈ and SeO₄ groups, and the shortest contact between those is H–O at 1.61 Å. Between atoms other than H it is O–O at 2.60 Å.", "The relaxed crystal is itself among the listed phases, one from the Materials Project, and the Materials Project or the COD lists a sample in its space group.", "No moments survive from a start with parallel spins.", "The band gap is direct, at Γ."]}, "run_times": {"relaxation_and_ground_state": ["The learned potential PET-MAD, first guess at the structure, which DFT may not use (72 atoms): 27 s on 4 vCPUs (Intel Xeon).", "r²SCAN+rVV10 single point (72 atoms, 16 k-points, spin-polarised): 12 s on 16 vCPUs (AMD EPYC).", "r²SCAN+rVV10 relaxation, 2 runs (72 atoms): 18 s (16 k-points, 9 steps) and 20 s (60 k-points, 2 steps) on 16 vCPUs (AMD EPYC).", "r²SCAN+rVV10 single point with band energies, 2 runs (72 atoms, 16 k-points): 10 s (bands at 4 k-points) and 15 s (bands at 34 k-points) on 16 vCPUs (AMD EPYC).", "Together these used 22 vCPU-minutes."]}}